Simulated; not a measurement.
{"title": "AsH₂C(CH₃)₃(g) + CH₃* → AsHC(CH₃)₃* + CH₄(g), at a surface Ga atom on GaAs(001)-c(4×4)α", "sort": "exchange with a surface group", "process": "epitaxy on GaAs from the vapour, or its doping, pretreatment or contamination", "equation": "AsH₂C(CH₃)₃(g) + CH₃* → AsHC(CH₃)₃* + CH₄(g)", "surface": "GaAs(001)-c(4×4)α: blocks of three Ga–As dimers on a whole layer of As. It is clean but for the reacting site. The site is the two atoms of one dimer (Ga and As), of which the first bears CH₃ and the second H. The step takes place at the first of those two atoms. That dimer is the middle one of its block. In the equation, * marks a group on the surface.", "molecules": ["tert-butylarsine"], "series": [{"series": "exchange with a surface group, as the reaction changes (crystal: GaAs; face: (001)-c(4×4)α; cover of the other sites: none; other atom's group: H; at a surface Ga atom)", "what_changes": "the reaction", "here": "AsH₂C(CH₃)₃(g) + CH₃* → AsHC(CH₃)₃* + CH₄(g)"}, {"series": "exchange with a surface group, as the face changes (reaction: AsH₂C(CH₃)₃(g) + CH₃* → AsHC(CH₃)₃* + CH₄(g); crystal: GaAs; cover of the other sites: none; other atom's group: H; at a surface Ga atom)", "what_changes": "the face", "here": "(001)-c(4×4)α"}], "method": {"slab": "The slab has 8 atomic layers, and was built at the bulk's r²SCAN+rVV10 lattice constants. Its lowest two layers are held, as is the underside's ending of H on three dangling bonds in four. The top's reconstruction and cover were chosen, and weren't tested against others. For this record DFT relaxed all but the 28 held atoms of the slab's 79 (Ga₂₇As₃₅CH₁₆), in a periodic cell of 11.30 by 11.30 Å at 90° (1.28 nm²) that is 30 Å high.", "dft": "Plane-wave PAW DFT in our DFT code, with a cutoff of 510 eV (around which the plane waves fade out), a 2×2 mesh of k-points shifted from Γ by 0.5 and 0.5 of a step, Gaussian smearing of 0.02 eV and a dipole correction. Each gas is one molecule in a box, at the same cutoff. Structures were converged on r²SCAN+rVV10's own forces, to 0.03 eV/Å unless a doubt says otherwise, by our optimiser, in which a learned potential only chooses the next point. Each energy is then a single point with a search for lower electronic states, magnetic ones included. The values in HSE06-D3(BJ), rev-vdW-DF2 and RPBE are such single points on r²SCAN+rVV10's structures, and not those methods' own minima or saddles. RPBE has no dispersion term, so can put a state that dispersion binds, as it does a large adsorbed molecule, far too high.", "search": "Paths were searched with the potential PET-MAD (PET-MAD-S 1.6, learned from r²SCAN without spin), with D3(BJ) added. From 1 choice of reacting atoms it relaxed 112 poses with the bonds half made, tried to climb from 16 of them to saddles, and drove the bonds from 10 other starts, and found 9 paths, repeats included. 2 of the lowest paths were then tried in DFT. The record gives one that runs downhill from the gas if there is one, and otherwise the lowest, preferring those without side reactions. Each saddle has a negative curvature in DFT, and was followed down on both sides. A lower path, or another reaction altogether, may exist. Any barrier between the gas and the path's start wasn't searched for in DFT.", "zero_point_terms": "They are harmonic, from the vibrations of 13 atoms at and around the reacting bonds, with all the others held. Each is for r²SCAN+rVV10's own states, and needn't suit a method whose value is between others. None is given for a value whose free molecule isn't wholly among those atoms.", "warnings": "The optimiser's points go through the program's interface for dynamics, which can warn of a trajectory's energy whenever the search jumps to an unrelated structure. A real change of electronic state at a given structure shows against its single point, and is then listed as a doubt."}, "known_errors": ["This sort of step hasn't been checked against measurements. Where 17 of our saddles' energies from the gas were set against experiments, mostly for small molecules on silicon and metals, r²SCAN+rVV10 was off by 0.38 eV on average (70% of their mean size), and too low in 16. On the same structures the error was 0.30 eV (55%) in rev-vdW-DF2, 0.28 eV (51%) in RPBE.", "In 94 random steps of this kind, a second search with two to four times the tries found a path more than 0.1 eV lower, or one with no barrier, in 6, where barriers averaged 1.0 eV. Six slower ones hadn't ended, and neither search can find a mechanism that wasn't among its routes.", "On our structures, mostly of non-metals, VASP's single points repeated 133 of r²SCAN+rVV10's barriers to 0.008 eV on average (1% of their mean size), and 159 reaction energies to 0.012 eV (1%). A finer k-mesh moved such values by under 0.01 eV on average (under 1%), and by 0.17 eV at most.", "Energies are electronic ones, extrapolated to no smearing, with no zero-point, thermal or entropy terms and no spin–orbit coupling. They hold for this slab and coverage, and the slab's size wasn't varied for this case."], "reacting_bonds": {"site_and_mechanism": "the molecule's H atom bonds to the surface group's C atom, and the rest of the molecule stays on the surface", "bonds_to_form": ["H94–C76"], "bonds_to_break": ["As80–H94", "Ga4–C76"], "pairs_that_the_search_drew_together": ["As80–Ga4"]}, "outcome": "One saddle was found on the path.", "values": [{"quantity": "barrier", "definition": "The energy of the saddle less that of the path's start.", "eV": {"r²SCAN+rVV10": 1.54, "HSE06-D3(BJ)": 1.61, "rev-vdW-DF2": 1.47, "RPBE": 1.45}, "agreement": "The slab's 3 methods with dispersion span 0.14 eV, or 9% of r²SCAN+rVV10's value.", "zero_point_term_to_add_eV": {"r²SCAN+rVV10": -0.08}}, {"quantity": "saddle's energy from the gas", "definition": "The energy of the saddle less that of the reactants apart. It's negative where the saddle lies below the gas's level.", "eV": {"r²SCAN+rVV10": 0.59, "HSE06-D3(BJ)": 0.44, "rev-vdW-DF2": 0.68, "RPBE": 1.39}, "agreement": "The slab's 3 methods with dispersion agree on the sign, and span 0.24 eV, or 41% of r²SCAN+rVV10's value. RPBE, without dispersion, has the same sign as r²SCAN+rVV10."}, {"quantity": "reverse barrier", "definition": "The energy of the saddle less that of the path's end.", "eV": {"r²SCAN+rVV10": 0.94, "HSE06-D3(BJ)": 0.93, "rev-vdW-DF2": 1.07, "RPBE": 1.15}, "agreement": "The slab's 3 methods with dispersion span 0.14 eV, or 15% of r²SCAN+rVV10's value.", "zero_point_term_to_add_eV": {"r²SCAN+rVV10": -0.12}}, {"quantity": "adsorption energy", "definition": "The energy of the path's start less that of the reactants apart. It's negative where the gas binds, before it reacts. Only places near the reacting sites were searched.", "eV": {"r²SCAN+rVV10": -0.95, "HSE06-D3(BJ)": -1.17, "rev-vdW-DF2": -0.78, "RPBE": -0.06}, "agreement": "The slab's 3 methods with dispersion agree on the sign, and span 0.39 eV, or 41% of r²SCAN+rVV10's value. RPBE, without dispersion, has the same sign as r²SCAN+rVV10."}, {"quantity": "reaction energy", "definition": "The energy of the products apart less that of the reactants apart. It's negative where the step releases energy. The surface after was relaxed from this path's end, and may not be in its lowest form.", "eV": {"r²SCAN+rVV10": -0.16, "HSE06-D3(BJ)": -0.27, "rev-vdW-DF2": -0.25, "RPBE": 0.11}, "agreement": "The slab's 3 methods with dispersion agree on the sign, and span 0.11 eV, or 69% of r²SCAN+rVV10's value. RPBE, without dispersion, has the opposite sign to r²SCAN+rVV10."}, {"quantity": "reaction energy to the lowest product found", "definition": "The same equation's energy, to the lowest product of a separate search over sites and conformers, which a learned potential proposed and DFT relaxed. No path to that product was calculated. This case's series take this value. In it Ga4 is bonded to As80, As10, As11 and As6; Ga5 is bonded to As13, As11 and As1; As80 is bonded to H95, C81 and Ga4.", "eV": {"r²SCAN+rVV10": -1.12, "HSE06-D3(BJ)": -1.28, "rev-vdW-DF2": -1.09, "RPBE": -0.59}, "agreement": "The slab's 3 methods with dispersion agree on the sign, and span 0.19 eV, or 17% of r²SCAN+rVV10's value. RPBE, without dispersion, has the same sign as r²SCAN+rVV10."}, {"quantity": "reaction energy before anything leaves", "definition": "The energy of the path's end less that of the reactants apart.", "eV": {"r²SCAN+rVV10": -0.34, "HSE06-D3(BJ)": -0.5, "rev-vdW-DF2": -0.39, "RPBE": 0.24}, "agreement": "The slab's 3 methods with dispersion agree on the sign, and span 0.16 eV, or 47% of r²SCAN+rVV10's value. RPBE, without dispersion, has the opposite sign to r²SCAN+rVV10."}, {"quantity": "desorption energy of what leaves", "definition": "The energy of the products apart less that of the path's end. It includes the surface's relaxation afterwards, and no barrier to it was searched for.", "eV": {"r²SCAN+rVV10": 0.18, "HSE06-D3(BJ)": 0.23, "rev-vdW-DF2": 0.14, "RPBE": -0.13}, "agreement": "The slab's 3 methods with dispersion agree on the sign, and span 0.09 eV, or 50% of r²SCAN+rVV10's value. RPBE, without dispersion, has the opposite sign to r²SCAN+rVV10.", "zero_point_term_to_add_eV": {"r²SCAN+rVV10": -0.03}}], "rate_constants": {"about": "log₁₀ of rates in s⁻¹ over one saddle at one site, by harmonic transition-state theory. Each takes its method's energies, and r²SCAN+rVV10's quantum vibrations of the atoms that the zero-point terms cover, with those under 50 cm⁻¹ raised to that. The spread is that of the methods with dispersion. It isn't the whole error, since tunnelling, other paths, anharmonic motion and the other atoms' entropy are left out. None is given where a barrier is too low for the theory, or from a molecule that the method binds by under 3kT. They haven't been checked against measurements, and aren't rates of growth or etching.", "tables": [{"of": "From the path's start over the saddle. The molecule can desorb instead, so this doesn't rank gases by how readily they react.", "rates": [{"celsius": 400, "log10_per_second": {"r²SCAN+rVV10": 1.4, "HSE06-D3(BJ)": 0.9, "rev-vdW-DF2": 1.9, "RPBE": null}, "spread_in_decades": 1.0}, {"celsius": 550, "log10_per_second": {"r²SCAN+rVV10": 3.4, "HSE06-D3(BJ)": 3.0, "rev-vdW-DF2": 3.9, "RPBE": null}, "spread_in_decades": 0.9}, {"celsius": 700, "log10_per_second": {"r²SCAN+rVV10": 4.8, "HSE06-D3(BJ)": 4.5, "rev-vdW-DF2": 5.2, "RPBE": null}, "spread_in_decades": 0.7}]}, {"of": "Backwards from the path's end over the saddle. The molecule can desorb instead, so this doesn't rank gases by how readily they react.", "rates": [{"celsius": 400, "log10_per_second": {"r²SCAN+rVV10": null, "HSE06-D3(BJ)": 4.5, "rev-vdW-DF2": null, "RPBE": null}}]}]}, "states": {"about": "All of these are r²SCAN+rVV10's, unless a key names another method. An atom's number is its place in the cell, and a bonded neighbour is any atom within about 1.3 times the sum of the covalent radii, which at a saddle can be a mere contact. Energies count from the surface before the step, with any arriving gas far away. An imaginary wavenumber is from DFT's curvature along a direction that the optimiser's model gave, so its size is a lower limit. Stiff vibrations are the harmonic ones above 1300 cm⁻¹, of the atoms around the reacting bonds alone. Bader's charges are left out where their basins were doubtful, and on a slab with covalent bonds between like atoms, where their signs can mislead. Löwdin's are on another scale, and are too positive by the electrons that their orbitals miss, as their mean shows. A slab's gap and edges are those of the whole thin slab at its k-points, surface states and underside included, so they aren't the material's own. Those points omit Γ, so they can overstate even the slab's gap, and serve only to compare states. Where a molecule has no bound empty level, its LUMO is a state of its box. The dipole is the whole cell's, and is positive where its positive end is on top.", "in_order": [{"state": "the surface before the step", "is": "a minimum", "lengths_Å": {"Ga4–C76": 1.96}, "stiff_vibrations_per_cm": [1447, 1450, 2166, 3036, 3118, 3127], "bonded_neighbours_Å": {"Ga4": "C76 1.96, As11 2.45, As10 2.45, As6 2.64", "C76": "H78 1.09, H79 1.09, H77 1.09, Ga4 1.96"}, "loewdin_charges_e": {"Ga4": 0.35, "C76": -0.74, "mean of all atoms": 0.03}, "gap_eV": {"r²SCAN+rVV10": 1.05, "HSE06-D3(BJ)": 1.5}, "band_edges_from_the_vacuum_eV": {"r²SCAN+rVV10": {"highest_filled": -4.74, "lowest_empty": -3.69}, "HSE06-D3(BJ)": {"highest_filled": -4.96, "lowest_empty": -3.46}}, "dipole_e_Å": -0.02}, {"state": "the arriving gas", "is": "a molecule of AsC₄H₁₁", "lengths_Å": {"As80–H94": 1.52}, "stiff_vibrations_per_cm": [2159, 2173], "bonded_neighbours_Å": {"As80": "H95 1.52, H94 1.52, C81 2.01", "H94": "As80 1.52"}, "loewdin_charges_e": {"As80": 0.2, "H94": 0.0, "mean of all atoms": 0.03}, "homo_lumo_gap_eV": {"r²SCAN+rVV10": 5.76, "HSE06-D3(BJ)": 5.99}}, {"state": "the path's start", "is": "a minimum", "energy_eV": -0.95, "lengths_Å": {"H94–C76": 3.43, "As80–H94": 1.51, "Ga4–C76": 1.97, "As80–Ga4": 4.47}, "stiff_vibrations_per_cm": [1446, 1451, 2154, 2196, 2224, 3029, 3114, 3117], "bonded_neighbours_Å": {"Ga4": "C76 1.97, As11 2.44, As10 2.44, As6 2.64", "C76": "H79 1.09, H78 1.09, H77 1.09, Ga4 1.97", "As80": "H95 1.51, H94 1.51, C81 1.99, Ga5 2.59", "H94": "As80 1.51"}, "loewdin_charges_e": {"Ga4": 0.33, "C76": -0.74, "As80": 0.46, "H94": 0.01, "mean of all atoms": 0.03}, "gap_eV": {"r²SCAN+rVV10": 1.03, "HSE06-D3(BJ)": 1.49}, "dipole_e_Å": 0.56, "other_bonds_since_the_reactants": "Ga5–As80 formed"}, {"state": "the saddle", "is": "a saddle", "energy_eV": 0.59, "lengths_Å": {"H94–C76": 1.37, "As80–H94": 1.92, "Ga4–C76": 2.2, "As80–Ga4": 3.66}, "angles_deg": {"As80–H94–C76": 162, "Ga4–C76–H94": 72}, "imaginary_wavenumber_per_cm": 1107, "stiff_vibrations_per_cm": [1396, 1437, 1489, 2151, 2180, 2930, 3056, 3131], "bonded_neighbours_Å": {"Ga4": "C76 2.20, As11 2.41, As10 2.43, As6 2.59", "C76": "H77 1.09, H79 1.09, H78 1.10, H94 1.37, Ga4 2.20", "As80": "H95 1.51, H94 1.92, C81 2.00, Ga5 2.45", "H94": "C76 1.37, As80 1.92"}, "loewdin_charges_e": {"Ga4": 0.3, "C76": -0.72, "As80": 0.18, "H94": 0.18, "mean of all atoms": 0.03}, "gap_eV": {"r²SCAN+rVV10": 0.96, "HSE06-D3(BJ)": 1.42}, "dipole_e_Å": 0.43, "other_bonds_since_the_reactants": "Ga5–As80 formed"}, {"state": "the path's end", "is": "a minimum", "energy_eV": -0.34, "lengths_Å": {"H94–C76": 1.09, "As80–H94": 3.3, "Ga4–C76": 3.18, "As80–Ga4": 4.46}, "bonded_neighbours_Å": {"Ga4": "As11 2.36, As10 2.37, As6 2.55", "C76": "H77 1.09, H79 1.09, H78 1.09, H94 1.09", "As80": "H95 1.52, C81 2.03, Ga5 2.44", "H94": "C76 1.09"}, "loewdin_charges_e": {"Ga4": 0.25, "C76": -0.63, "As80": 0.06, "H94": 0.19, "mean of all atoms": 0.03}, "gap_eV": {"r²SCAN+rVV10": 0.81, "HSE06-D3(BJ)": 1.26}, "dipole_e_Å": -0.04, "other_bonds_since_the_reactants": "Ga5–As80 formed"}, {"state": "the surface after the step", "is": "a minimum", "lengths_Å": {"As80–Ga4": 4.12}, "stiff_vibrations_per_cm": [2136, 2165], "bonded_neighbours_Å": {"Ga4": "As11 2.35, As10 2.37, As6 2.55", "As80": "H95 1.52, C81 2.02, Ga5 2.44"}, "loewdin_charges_e": {"Ga4": 0.23, "As80": 0.09, "mean of all atoms": 0.03}, "gap_eV": {"r²SCAN+rVV10": 0.76, "HSE06-D3(BJ)": 1.19}, "band_edges_from_the_vacuum_eV": {"r²SCAN+rVV10": {"highest_filled": -4.81, "lowest_empty": -4.05}, "HSE06-D3(BJ)": {"highest_filled": -5.04, "lowest_empty": -3.85}}, "dipole_e_Å": -0.09, "other_bonds_since_the_reactants": "Ga5–As80 formed"}, {"state": "the leaving gas", "is": "a molecule of CH₄", "lengths_Å": {"H94–C76": 1.09}, "bonded_neighbours_Å": {"C76": "H79 1.09, H94 1.09, H78 1.09, H77 1.09", "H94": "C76 1.09"}, "loewdin_charges_e": {"C76": -0.65, "H94": 0.21, "mean of all atoms": 0.04}, "homo_lumo_gap_eV": {"r²SCAN+rVV10": 9.74, "HSE06-D3(BJ)": 10.18}}]}, "structures": {"about": "Positions in Å of the reacting groups and the atoms that hold them, with the vacuum along +z. The slab is periodic in its plane, so two bonded atoms may be printed a cell apart. The minima and saddles are r²SCAN+rVV10's.", "the path's start": "Ga4 6.15 6.17 16.75; Ga5 3.50 9.20 16.38; As6 8.01 8.02 16.46; As10 7.11 4.36 15.42; As11 4.36 7.14 15.42; C76 5.96 5.93 18.69; H77 5.11 5.27 18.89; H78 6.86 5.47 19.10; H79 5.80 6.88 19.19; As80 2.87 8.43 18.77; C81 1.38 9.33 19.75; C82 1.62 10.83 19.63; H83 0.83 11.36 20.17; H84 2.58 11.12 20.06; H85 1.59 11.16 18.59; C86 0.07 8.93 19.06; H87 -0.76 9.42 19.58; H88 0.05 9.24 18.02; H89 -0.10 7.85 19.11; C90 1.39 8.88 21.20; H91 1.26 7.80 21.29; H92 2.32 9.16 21.70; H93 0.56 9.36 21.73; H94 3.93 8.45 19.84; H95 2.48 6.98 18.92", "the saddle": "Ga4 6.15 6.25 16.54; Ga5 3.46 9.20 16.56; As6 8.01 8.04 16.43; As10 7.12 4.32 15.42; As11 4.30 7.21 15.34; C76 6.09 5.80 18.69; H77 5.42 5.00 19.00; H78 7.03 5.31 18.38; H79 6.39 6.42 19.54; As80 3.55 7.81 18.58; C81 2.86 8.61 20.28; C82 3.75 9.81 20.61; H83 3.41 10.28 21.54; H84 4.79 9.52 20.74; H85 3.71 10.57 19.82; C86 1.42 9.06 20.05; H87 1.03 9.52 20.97; H88 1.35 9.79 19.25; H89 0.78 8.21 19.80; C90 2.93 7.57 21.39; H91 2.33 6.69 21.15; H92 3.96 7.23 21.56; H93 2.56 7.99 22.32; H94 5.11 6.72 18.42; H95 2.44 6.83 18.30", "the path's end": "Ga4 6.21 6.28 16.16; Ga5 3.41 9.23 16.78; As6 8.02 8.06 16.39; As10 7.16 4.25 15.42; As11 4.20 7.28 15.42; C76 6.63 5.48 19.21; H77 6.20 4.55 18.85; H78 7.67 5.55 18.89; H79 6.59 5.50 20.29; As80 3.33 8.19 18.99; C81 1.85 9.22 19.90; C82 2.16 10.71 19.78; H83 1.45 11.29 20.39; H84 3.17 10.94 20.13; H85 2.07 11.06 18.75; C86 0.49 8.91 19.30; H87 -0.29 9.49 19.81; H88 0.45 9.17 18.24; H89 0.24 7.85 19.40; C90 1.87 8.80 21.37; H91 1.69 7.73 21.48; H92 2.83 9.04 21.84; H93 1.09 9.33 21.92; H94 6.05 6.33 18.84; H95 2.46 7.04 18.50"}, "run_times": ["relaxations with the learned potential PET-MAD and D3(BJ) (79 atoms): 44 s on 8 vCPUs (AMD EPYC).", "search for the step's paths with the learned potential PET-MAD and D3(BJ), 2 runs (95 atoms): 1,229 to 1,436 s each on 16 vCPUs (AMD EPYC, Intel Xeon).", "r²SCAN+rVV10 relaxation in our DFT code, with the learned potential PET-MAD choosing the steps, 11 runs (79 to 95 atoms): 85 to 248 s each on 16 vCPUs (AMD EPYC, Intel Xeon).", "r²SCAN+rVV10 single point in our DFT code, with a search for lower electronic states, 14 runs (79 to 95 atoms): 152 to 475 s each on 16 vCPUs (AMD EPYC, AMD EPYC 9755, Intel Xeon, Intel Xeon 6975P-C).", "r²SCAN+rVV10 relaxation of a molecule in our DFT code, with the learned potential PET-MAD choosing the steps, 2 runs (5 to 16 atoms): 15 to 36 s each on 8 vCPUs (AMD EPYC).", "r²SCAN+rVV10 single point of a molecule in our DFT code, with a search for lower electronic states, 2 runs (5 to 16 atoms): 19 to 24 s each on 8 vCPUs (AMD EPYC, AMD EPYC 9755).", "r²SCAN+rVV10 search for saddles and their ends in our DFT code, with the learned potential PET-MAD choosing the steps (95 atoms): 1,361 s on 16 vCPUs (AMD EPYC).", "rev-vdW-DF2 single point of a molecule in our DFT code, with a search for lower electronic states, 2 runs (5 to 16 atoms): 18 s each on 8 vCPUs (AMD EPYC).", "RPBE single point of a molecule in our DFT code, with a search for lower electronic states, 2 runs (5 to 16 atoms): 11 to 15 s each on 8 vCPUs (AMD EPYC).", "HSE06-D3(BJ) single point of a molecule in our DFT code, with a search for lower electronic states, 2 runs (5 to 16 atoms): 17 to 27 s each on 8 vCPUs (AMD EPYC).", "rev-vdW-DF2 single point in our DFT code, with a search for lower electronic states, 2 runs (79 to 90 atoms): 151 to 512 s each on 16 vCPUs (AMD EPYC, Intel Xeon).", "RPBE single point in our DFT code, with a search for lower electronic states, 2 runs (79 to 90 atoms): 177 to 259 s each on 16 vCPUs (Intel Xeon).", "HSE06-D3(BJ) single point in our DFT code, with a search for lower electronic states (79 atoms): 1,539 s on 16 vCPUs (Intel Xeon).", "rev-vdW-DF2 single points on 4 structures in our DFT code, with a search for lower electronic states (95 atoms): 1,129 s on 16 vCPUs (Intel Xeon).", "RPBE single points on 4 structures in our DFT code, with a search for lower electronic states (95 atoms): 911 s on 16 vCPUs (Intel Xeon 6975P-C).", "HSE06-D3(BJ) single points on 4 structures in our DFT code, with a search for lower electronic states (95 atoms): 3,305 s on 16 vCPUs (AMD EPYC).", "r²SCAN+rVV10 force constants by finite differences in our DFT code, 5 runs (79 to 95 atoms): 1,223 to 2,477 s each on 16 vCPUs (Intel Xeon).", "r²SCAN+rVV10 force constants by finite differences in our DFT code, 2 runs (5 to 16 atoms): 74 s each on 8 vCPUs (AMD EPYC).", "search for the lowest product with the learned potential PET-MAD and D3(BJ), 2 runs (95 atoms): 280 to 344 s each on 16 vCPUs (Intel Xeon).", "HSE06-D3(BJ) single point in our DFT code, with a search for lower electronic states (90 atoms): 34 s on one H100."]}